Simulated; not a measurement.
{"formula": "Sc5Mg6Zr", "space_group": "Cmmm", "property": "orbital make-up of the electronic states", "method": {"name": "r²SCAN, with Löwdin's projections of the states", "program": "our DFT code", "known_error": "In our tests on 61 crystals, our DFT code and VASP agreed within 0.05 eV on a centre and 1 point on a share nine times in ten, but another choice of orbitals often changes a share by 10 to 60% of itself, and typically moves a centre by 0.1 eV, or by 0.3 for an early metal's d and 0.7 for a metal's p."}, "notes": ["Our DFT code projects the states on free atoms' orbitals, made orthogonal by Löwdin's method, and our own script averages over energy, so counts and shares are approximate.", "A shell's centre is the mean energy of the middle 80% of its filled states, over all its element's atoms, and its marks are the means around their 10% and 90% points. Its count includes its share of the bonds, so a formally empty shell has one too.", "Energies are from the Fermi level, and states are counted down to −17 eV. A shell may have gaps between its marks, so its centre is a mean and needn't be a level. Weight in a distant band can pull a mark far out, and the centre too.", "Densities of states are of both spins, and are converged to about 5%, except beside narrow peaks and in dips. Those at the Fermi level are averaged over about 0.1 eV, so beside a steep edge they take in its tail.", "The rest of the states lies in shells that aren't named, such as most elements' outer s, or in no orbital, as between the atoms. Most metals' empty p shells aren't projected on, so their neighbours' counts and shares take in part of that weight.", "The d shell of Sc is wide enough to take in part of the neighbours' states, so its weight in the filled states and at the Fermi level can be too high.", "The remaining notes are on the crystal's structure and ground state.", "r²SCAN can give a metal moments that are too large, or that the real one lacks, and can choose the wrong order."], "caution": "The crystal's structure or ground state is in some doubt; see the notes after the results.", "structure": {"cell": {"a": 5.076, "b": 15.252, "c": 7.141}, "sites": [["Sc", "2a", 0, 0, 0], ["Sc", "4i", 0, 0.3331, 0], ["Sc", "4j", 0, 0.3364, 0.5], ["Mg", "4l", 0, 0.5, 0.248], ["Mg", "8n", 0, 0.1671, 0.2517], ["Zr", "2d", 0, 0, 0.5]], "relaxed_in": "r²SCAN", "starting_structure": "a calculated one from the Alexandria database"}, "values": {"filled_shells": {"Sc 3d": {"electrons_per_atom": 2.1, "centre_eV": -0.94, "lower_mark_eV": -2.6, "upper_mark_eV": -0.2}, "Zr 4d": {"electrons_per_atom": 3.6, "centre_eV": -1.11, "lower_mark_eV": -2.6, "upper_mark_eV": -0.3}}, "states_at_the_fermi_level_per_eV_per_atom": 0.88, "mean_states_per_eV_per_atom_in_ranges_from_the_fermi_level": {"−1.5 to 0 eV": 0.86, "−0.3 to 0 eV": 0.94, "0 to 0.3 eV": 0.83, "0 to 1.5 eV": 0.91}, "shares_at_the_fermi_level_percent": {"Sc 3d": 65, "Zr 4d": 11, "the rest": 24}, "states_at_the_fermi_level_per_eV_per_atom_of_its_element": {"Sc 3d": 1.38, "Zr 4d": 1.17}}, "ground_state": {"method": "r²SCAN", "program": "our DFT code", "energy_above_hull_meV_per_atom": 27, "magnetic_order": "antiferromagnetic"}, "notes_on_the_results": {"notes": ["Within 1.5 eV of the Fermi level the density of states, per eV and atom and averaged over about 0.1 eV, is highest (1.67) at the upper end of that range. Within 1.5 eV of the Fermi level it is lowest (0.44) at the lower end of that range.", "The remaining notes are on the crystal's structure and ground state.", "In its magnetic order, a distortion strains the crystal by up to 0.8%, which is averaged out in the structure that is given."]}, "run_times": {"this_property": ["Our DFT code, r²SCAN single point with density of states (24 atoms, 100 k-points, 567-point k-mesh for the density of states, spin-polarised): 5.6 min on 16 vCPUs (AMD EPYC)."]}}